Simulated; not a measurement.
{"formula": "ThZrN2Te", "space_group": "P2_1/m", "property": "band gap", "method": {"name": "HSE06, without phonons or spin–orbit coupling, but for the values that name the coupling", "program": "dft", "known_error": "In our tests on 150 semiconductors to which it gave 1 to 4 eV, HSE06 missed the measured gap by 0.3 eV on average, and was up to about 1 eV too narrow in ionic ones."}, "notes": ["HSE06's band edges were sought on its k-mesh, at points where the ground state's bands lie at or near their edges, and where its own levels pointed to a narrower gap. So a place that symmetry doesn't fix is usually taken from those bands, and is only rough.", "The change that spin–orbit coupling makes to the gap is from HSE06 made self-consistent with it.", "Coordinates of k are in the reciprocal axes of the conventional cell."], "structure": {"cell": {"a": 7.006, "b": 4.138, "c": 7.777, "beta": 110.31}, "sites": [["Th", "2e", 0.176, 0.25, 0.4299], ["Zr", "2e", 0.1317, 0.25, 0.9205], ["N", "2e", 0.9855, 0.25, 0.6298], ["N", "2e", 0.9818, 0.25, 0.1095], ["Te", "2e", 0.5329, 0.25, 0.2356]], "relaxed_in": "r²SCAN", "starting_structure": "a calculated one from the Alexandria database"}, "values": {"band_gap_eV": 1.78, "gap_type": "indirect", "valence_top_at": "zone-boundary point k = (0.5, 0, −0.5)", "conduction_bottom_at": "near k = (0.5, 0.45, −0.5)", "least_direct_gap_eV": 2.53, "least_direct_gap_at": "Γ", "band_gap_with_spin_orbit_eV": 1.76, "least_direct_gap_with_spin_orbit_eV": 2.43}, "ground_state": {"method": "r²SCAN", "program": "dft", "energy_above_hull_meV_per_atom": 14, "band_gap_eV": 1.45, "band_gap_with_spin_orbit_eV": 1.43, "magnetic_order": "none"}, "run_times": {"this_property": ["HSE06 single point with band energies, 2 runs (10 atoms): 6 s (16 k-points, bands at 1 k-point) and 32 s (80 k-points, bands at 5 k-points) on 16 vCPUs.", "HSE06+SOC single point with band energies (10 atoms, 16 k-points, bands at 1 k-point): 86 s on 16 vCPUs (Intel Xeon).", "Together these used 33 vCPU-minutes."]}}